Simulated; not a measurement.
{"fragment": "SiClOC(CH3)(CHC(CH3)(O))", "formula": "SiC5H7O2Cl", "face": "NiSi₂(111)", "about": "Part of a network of reactions for the thermal atomic layer deposition of NiSi2 on itself. The slab was cut from the crystal at rev-vdW-DF2's lattice (a = 5.437 Å), and is 10.9 Å thick, with its lowest 50% of atoms held and Si outermost. In rev-vdW-DF2 it had the lowest surface energy of 18 endings of 9 low-index faces that aren't polar, each in its smallest cell, at chemical potentials midway between those of the film's equilibria with its two neighbouring solids. In rev-vdW-DF2's tests of this slab with Cl, CO and an adatom, a finer k-mesh than the energies' moved an energy of adsorption by up to 0.02 eV (2.5%), a wider cell (where the site was the same) by 0.009 eV (1.1%), and more held layers by 0.01 eV (1.2%), where the percentages are of those energies' mean size.", "method": "Plane-wave PAW DFT. rev-vdW-DF2 made the structures and vibrations, from starts that learned potentials proposed, and r²SCAN+rVV10, optB88-vdW and RPBE are single points on those structures. optB88-vdW is close kin to rev-vdW-DF2, so their agreement shows little, and RPBE has no dispersion, so it binds large fragments too weakly. A star marks what is adsorbed. Each fragment is alone in its cell on a clean face, where a film that grows is crowded and rough. Energies are electronic, with no zero-point energy unless they say so. The slab is Ni36Si72, with its lowest 54 atoms held, in a cell of 1.15 nm² by 27.5 Å, with a dipole correction. Its k-mesh is 2×2 shifted for structures and 3×3 shifted for energies, which are extrapolated from a Gaussian smearing of 0.2 eV. Each energy had a search for lower electronic states. rev-vdW-DF2's also tested for a magnet, and the other methods have spin only where it found one. Free molecules and solids were relaxed in rev-vdW-DF2 too, in cells and meshes of their own, and each method has one cutoff for them and the slab. Atoms count as bonded within 1.22 times the sum of their covalent radii plus 0.1 Å, and hollows of different stacking aren't told apart. Wavenumbers are with the slab held still, so by the reduced mass the stretch of a bond to one of its atoms is too low, by up to about half where that atom is much the lighter.", "search": "The learned potential PET-MAD relaxed 112 starts, which were made by docking it at random sites. It then tried 96 changes to the lowest. Another learned potential relaxed 144 more starts. DFT relaxed 5 of the proposed structures.", "known_errors": ["Against 9 binding energies of H, O and small molecules on Ru, Rh and Ir, derived from measurements, the mean absolute error was 0.33 eV (29% of the mean size) in rev-vdW-DF2, 0.49 (43%) in r²SCAN+rVV10, 0.33 (29%) in optB88-vdW and 0.29 (25%) in RPBE. In rev-vdW-DF2, all of them were too strong. RPBE's error is mostly that of NH₃ and two alkanes, which it binds too weakly or not at all. In rev-vdW-DF2, 7 differences between them of over 0.2 eV (0.61 on average) were 25% off, and 100% had the right sign. So rev-vdW-DF2 missed our pass mark (0.2 eV and 25%, with differences under 50% off and 85% right in sign). Trends between faces are barely tested. No measured case had a halogen, a precursor or a large ligand, or was on Mo or a compound.", "A random 75 early fragments were searched again, about three times as hard and from another seed. In rev-vdW-DF2 that found a state over 0.1 eV lower (3% of a mean formation energy) in 6 of them, by at most 0.8 eV. The larger ones among them had had about 50 to 65 starts on PET-MAD, where later ones have 112."], "first_starts_that_became_something_else_on_PET-MAD": {"cyclo[C(CH3)CHC(CH3)OSiClO]*": 14, "SiOC(CH3)(CHC(CH3)(O))* + Cl*": 4, "acac* + SiCl*": 3, "CH3CCHC(CH3)O* + SiClO*": 2, "others": 3}, "formation_energy_eV": {"reaction": "5 CH4(g) + 2 H2O(g) + SiH4(g) + HCl(g) → SiClOC(CH3)(CHC(CH3)(O))* + 11 H2(g)", "rev-vdW-DF2": 2.4, "r²SCAN+rVV10": 2.82, "optB88-vdW": 2.17, "RPBE": 5.07, "range": "2.90 eV, 93% of their mean size (0.65 eV without RPBE)", "signs": "agree"}, "in_rev-vdW-DF2": {"bonded": "O to 1 Si; C to 1 Si; Si to 1 Ni and 2 Si", "bonds_to_the_slab_Å": {"O6–Si(s)": [1.7], "C9–Si(s)": [2.02], "Si15–Ni(s)": [2.29], "Si15–Si(s)": [2.32, 2.89]}, "own_bonds_Å": {"C1–C5": 1.49, "C5–O6": 1.38, "C5–C7": 1.35, "C7–C9": 1.5, "C9–C10": 1.53, "C9–O14": 1.45, "O14–Si15": 1.64, "Si15–Cl16": 2.08}, "bader_charge_e": -1.19, "bader_charges_e": {"C1": 0.03, "C5": 0.5, "O6": -1.35, "C7": -0.02, "C9": -0.05, "C10": 0.02, "O14": -1.31, "Si15": 1.63, "Cl16": -0.74}, "work_function_eV": {"clean": 4.74, "with_it": 4.61}, "d_band_centre_of_the_bonded_atoms_when_clean_eV": -2.67, "largest_move_of_a_slab_atom_Å": 0.15, "poses_and_their_eV_above_it_on_the_structures_mesh": [["O to 1 Si; C to 1 Si; Si to 1 Ni and 2 Si", 0.0], ["O to 1 Si; C to 1 Si; Si to 1 Ni and 1 Si", 0.14], ["O to 1 Si; C to 1 Si; Si to 2 Si", 0.17], ["O to 1 Si; C to 1 Si; Si to 1 Ni and 1 Si", 0.18], ["O to 1 Si; C to 1 Si; Si to 1 Ni and 2 Si", 0.19]], "structure_Å": "C1 0.00 0.00 3.08; H2 0.83 -0.33 3.73; H3 -0.13 -0.78 2.31; H4 -0.92 0.07 3.68; C5 0.34 1.31 2.44; O6 1.51 1.28 1.71; C7 -0.40 2.43 2.59; H8 -1.30 2.32 3.20; C9 -0.12 3.82 2.11; C10 -1.07 4.81 2.77; H11 -0.91 4.79 3.86; H12 -2.12 4.57 2.55; H13 -0.88 5.84 2.42; O14 1.22 4.20 2.50; Si15 2.27 5.05 1.55; Cl16 3.28 6.31 2.87; Si(s) 1.65 0.84 0.08; Si(s) -0.29 3.99 0.10; Ni(s) 1.62 5.21 -0.64; Si(s) 3.71 4.00 0.07; Si(s) 1.65 7.44 0.04"}, "run_times": ["a search for a fragment's poses with the learned potential PET-MAD (124 atoms): 1,183 s on 16 vCPUs (AMD EPYC).", "relaxations with a learned potential, and not DFT (124 atoms): 31 s on one shared H100.", "rev-vdW-DF2 relaxation of a slab, 6 runs (108 to 124 atoms): 33 to 221 s each on 16 vCPUs (AMD EPYC, Intel Xeon).", "rev-vdW-DF2 single point on a slab, with a search for lower electronic states, 3 runs (108 to 124 atoms): 26 to 345 s each on 16 vCPUs (AMD EPYC).", "r²SCAN+rVV10 single point on a slab, with a search for lower electronic states, 2 runs (108 to 124 atoms): 128 to 633 s each on 16 vCPUs (AMD EPYC, Intel Xeon).", "optB88-vdW single point on a slab, with a search for lower electronic states, 2 runs (108 to 124 atoms): 47 to 62 s each on 16 vCPUs (AMD EPYC).", "RPBE single point on a slab, with a search for lower electronic states, 2 runs (108 to 124 atoms): 44 to 45 s each on 16 vCPUs (AMD EPYC).", "rev-vdW-DF2 force constants of an adsorbate by finite differences in the DFT code, 3 runs (124 atoms): 505 to 1,958 s each on 16 vCPUs (AMD EPYC, Intel Xeon)."]}